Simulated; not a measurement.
{"material": "amorphous Si₉₃Mg₇ oxynitride with 40% N", "family": "silicate glasses and oxynitrides", "design": {"base": "Si", "second": "Mg", "second_percent": 7, "third": null, "third_percent": 0, "fourth": null, "fourth_percent": 0, "nitrogen": 40}, "nominal_atomic_percent": {"Mg": 2.68, "N": 24.66, "O": 37.0, "Si": 35.65}, "method": "One cell of this glass, which learned potentials quenched from the melt and DFT then relaxed. One cell's values scatter about the glass's. Springs kept the hot anions from pairing. So fast a quench leaves more disorder than a real glass has, and the composition may really crystallise or unmix. VASP then calculated the cells in r²SCAN+rVV10 at one k-point, without spin. A cell counts as relaxed if no force is over 0.15 eV/Å. A learned potential proposes how the ions follow a strain or a field, and directions in which it slides are pinned. That can leave one cell's modulus a fifth too high. The moduli are Voigt's averages, an upper bound. Neighbours are counted within 1.32 times the cation's usual distance to its three nearest anions, and their means are over the cations. The mean bond length averages each kind of bond's median. The formation energy is from the elements' crystals and molecules, whose runs had their own cutoff and k-meshes, with no correction. The electrons' responses are plain r²SCAN's. The spectrum is of independent electrons on a finer mesh, with the empty bands raised by HSE06's shift. Tauc's line is fitted where α is 30,000 to 200,000 per cm, and no gap is given where it ends well below the cells' lowest transitions. The index is at 633 nm, from ε∞ in a finite field, with that spectrum's dispersion.", "check_against_measurements": {"summary": "Against measurements on dense films and bulk glasses of oxides and oxynitrides, this method's mean error, and its root-mean-square error in a change, were: density 1% low and 5% (45 cases); Young's modulus 18% low and 21% (29 cases); index 1% high and 3% (34 cases); dielectric constant κ 3% low and 37% (76 cases); Tauc gap 13% low and 23% (31 cases, and 1 with no value). Over amorphous materials of all sorts, they were 1% high and 2% for 50 bond lengths, and 1% high and 13% for 53 coordination numbers. No formation energy or thermal conductivity was compared.", "properties": {"density": {"bar": "met", "least_change_taken_as_resolved": "12%"}, "Young's modulus": {"bar": "missed, with an error in a change of 21% (23% among films), against a bar of 11% and 64% for predicting no change", "least_change_taken_as_resolved": "26%"}, "refractive index": {"bar": "missed, with an error in a change of 4.1% among films, against a bar of 3.5% and 19% for predicting no change", "least_change_taken_as_resolved": "7%"}, "dielectric constant κ": {"bar": "missed, with an error in a change of 37% (45% among films), against a bar of 15% and 90% for predicting no change", "least_change_taken_as_resolved": "57%"}, "Tauc gap": {"bar": "missed, with an error in a change of 23%, against a bar of 9% and 39% for predicting no change", "least_change_taken_as_resolved": "26%"}, "mean bond length": {"bar": "missed, with an error in a change of 2.7% among films, against a bar of 2% and 22% for predicting no change", "least_change_taken_as_resolved": "4%"}, "mean coordination number": {"bar": "missed, with an error in a change of 13% (15% among films), against a bar of 10% and 69% for predicting no change", "least_change_taken_as_resolved": "17%"}}}, "atoms_in_the_cell": {"Mg": 3, "N": 24, "O": 37, "Si": 35}, "density_g_per_cm3": 2.635, "youngs_modulus_gpa": 127.019, "mean_coordination": 4.026, "mean_bond_length_angstrom": 1.723, "formation_energy_ev_per_atom": -2.126, "static_dielectric_constant": 5.905, "refractive_index": 1.699, "tauc_gap_ev": 5.135, "bulk_modulus_gpa": 72.215, "shear_modulus_gpa": 52.624, "electronic_dielectric_constant": 2.833, "hse06_gap_between_levels_at_gamma_ev": 4.009, "failures": [], "structure_from_the_learned_potential": {"cubic_cell_side_angstrom": 10.808, "positions_angstrom": {"Mg": [[9.864, 7.206, 8.048], [3.338, 7.327, 7.111], [2.883, 8.486, 4.54]], "N": [[9.092, 3.846, 4.636], [0.636, 6.444, 1.794], [10.137, 2.372, 6.259], [7.769, 4.183, 7.211], [0.921, 4.502, 4.897], [3.662, 3.547, 5.337], [3.529, 1.932, 3.057], [5.016, 8.293, 1.067], [7.153, 9.236, 8.278], [5.511, 0.229, 1.152], [1.925, 8.669, 8.159], [5.204, 3.487, 1.622], [1.02, 4.883, 10.101], [7.384, 4.276, 2.541], [0.409, 5.824, 7.324], [2.769, 4.593, 2.899], [0.153, 7.387, 4.607], [7.686, 1.744, 1.735], [9.346, 8.61, 6.554], [2.61, 6.31, 5.365], [4.751, 9.891, 9.739], [5.375, 0.377, 7.567], [2.786, 0.183, 1.038], [10.272, 10.577, 4.791]], "O": [[3.873, 1.442, 9.725], [6.91, 9.223, 2.771], [8.023, 6.912, 9.282], [5.229, 5.16, 6.813], [0.249, 7.429, 9.976], [5.495, 6.126, 2.521], [9.639, 8.553, 2.547], [8.21, 10.107, 0.744], [7.109, 5.586, 4.908], [4.165, 8.993, 6.053], [2.96, 5.132, 7.807], [1.927, 10.601, 3.637], [8.509, 0.366, 6.857], [1.596, 3.17, 8.599], [0.434, 2.069, 3.755], [1.406, 9.252, 5.81], [4.287, 2.8, 7.736], [6.917, 6.896, 7.063], [7.864, 7.555, 1.006], [9.083, 6.118, 3.155], [5.252, 7.386, 9.167], [0.262, 0.065, 7.418], [6.686, 9.755, 5.706], [0.837, 9.923, 10.392], [4.25, 9.875, 3.14], [4.485, 0.727, 5.222], [2.67, 3.216, 0.607], [3.404, 6.019, 0.904], [6.0, 2.46, 4.041], [2.727, 0.488, 7.439], [3.057, 7.348, 2.84], [6.662, 5.437, 0.179], [0.757, 1.782, 10.651], [2.847, 8.077, 10.465], [6.955, 0.746, 9.836], [0.157, 0.253, 1.917], [9.409, 5.603, 0.179]], "Si": [[6.136, 4.901, 1.637], [2.622, 4.712, 4.6], [4.006, 1.261, 8.09], [1.385, 4.829, 8.348], [3.552, 3.31, 1.969], [4.349, 6.994, 1.845], [10.677, 3.196, 4.765], [6.631, 2.721, 2.509], [7.964, 9.619, 6.756], [3.184, 0.304, 2.714], [7.989, 6.329, 0.009], [6.748, 7.614, 8.475], [5.491, 9.621, 2.072], [1.669, 10.058, 7.268], [6.812, 5.362, 6.488], [7.191, 0.625, 0.674], [1.518, 3.177, 10.265], [1.098, 0.365, 0.584], [1.477, 8.576, 9.74], [4.443, 8.359, 10.262], [6.16, 10.489, 8.89], [8.758, 3.387, 6.232], [5.175, 10.296, 6.094], [10.308, 7.12, 3.033], [4.192, 0.303, 0.03], [0.4, 0.453, 3.52], [0.903, 6.068, 5.667], [8.147, 4.988, 3.813], [4.007, 4.137, 6.939], [10.017, 0.668, 6.34], [8.213, 8.904, 1.807], [0.153, 6.067, 0.142], [4.457, 2.191, 4.505], [2.26, 6.011, 2.11], [10.573, 8.923, 5.412]]}}, "structure_relaxed_by_dft": {"cubic_cell_side_angstrom": 10.773, "positions_angstrom": {"Mg": [[9.832, 7.194, 8.034], [3.326, 7.305, 7.081], [2.893, 8.467, 4.521]], "N": [[9.06, 3.852, 4.632], [0.637, 6.42, 1.778], [10.107, 2.367, 6.24], [7.734, 4.195, 7.202], [0.917, 4.491, 4.875], [3.651, 3.534, 5.326], [3.517, 1.918, 3.055], [5.012, 8.271, 1.06], [7.128, 9.213, 8.265], [5.484, 0.238, 1.164], [1.934, 8.639, 8.135], [5.195, 3.451, 1.623], [1.021, 4.859, 10.064], [7.374, 4.251, 2.519], [0.399, 5.811, 7.298], [2.763, 4.569, 2.881], [0.145, 7.364, 4.588], [7.676, 1.689, 1.788], [9.323, 8.583, 6.55], [2.603, 6.293, 5.339], [4.737, 9.865, 9.708], [5.372, 0.393, 7.54], [2.762, 0.177, 1.038], [10.227, 10.543, 4.782]], "O": [[3.843, 1.436, 9.691], [6.897, 9.189, 2.773], [8.005, 6.888, 9.248], [5.206, 5.175, 6.776], [0.234, 7.398, 9.934], [5.484, 6.097, 2.518], [9.624, 8.539, 2.527], [8.169, 10.052, 0.713], [7.084, 5.59, 4.877], [4.158, 8.96, 6.046], [2.952, 5.135, 7.788], [1.906, 10.557, 3.63], [8.478, 0.368, 6.858], [1.591, 3.156, 8.549], [0.439, 2.066, 3.739], [1.411, 9.209, 5.787], [4.3, 2.812, 7.721], [6.898, 6.899, 7.028], [7.841, 7.514, 1.005], [9.048, 6.113, 3.122], [5.231, 7.354, 9.141], [0.267, 0.058, 7.4], [6.674, 9.719, 5.684], [0.801, 9.885, 10.354], [4.23, 9.825, 3.142], [4.471, 0.713, 5.201], [2.662, 3.195, 0.597], [3.414, 5.988, 0.883], [5.994, 2.452, 4.052], [2.729, 0.497, 7.392], [3.047, 7.323, 2.824], [6.625, 5.407, 0.164], [0.737, 1.773, 10.607], [2.824, 8.063, 10.458], [6.925, 0.772, 9.816], [0.137, 0.25, 1.909], [9.375, 5.56, 0.174]], "Si": [[6.113, 4.871, 1.626], [2.619, 4.698, 4.579], [4.0, 1.273, 8.058], [1.376, 4.82, 8.315], [3.541, 3.285, 1.961], [4.347, 6.973, 1.833], [10.639, 3.19, 4.747], [6.62, 2.696, 2.518], [7.943, 9.585, 6.744], [3.167, 0.293, 2.713], [7.959, 6.291, 0.003], [6.724, 7.594, 8.45], [5.479, 9.59, 2.075], [1.678, 10.025, 7.241], [6.788, 5.368, 6.456], [7.171, 0.623, 0.681], [1.514, 3.158, 10.217], [1.078, 0.358, 0.579], [1.463, 8.546, 9.708], [4.42, 8.335, 10.229], [6.147, 10.472, 8.868], [8.742, 3.402, 6.239], [5.167, 10.262, 6.081], [10.285, 7.101, 3.014], [4.171, 0.303, 0.035], [0.381, 0.45, 3.51], [0.896, 6.056, 5.642], [8.124, 4.98, 3.787], [3.997, 4.139, 6.918], [9.982, 0.67, 6.333], [8.191, 8.868, 1.797], [0.148, 6.035, 0.136], [4.443, 2.18, 4.498], [2.26, 5.981, 2.085], [10.539, 8.892, 5.399]]}}, "run_times": ["melt and quench on the learned potential PET-MAD-S 1.6 (with VASP's single points, to correct its pressure), 6 runs (97 to 104 atoms): 5,068 to 9,355 s each on 4 vCPUs (AMD EPYC).", "r²SCAN+rVV10 relaxation in VASP, 6 runs (97 to 104 atoms): 272 to 1,177 s each on 16 vCPUs (AMD EPYC, Intel Xeon).", "r²SCAN response to a field in VASP, 4 runs (97 to 104 atoms): 1,063 to 1,757 s each on 16 vCPUs (AMD EPYC, Intel Xeon).", "r²SCAN+rVV10 force constants in VASP, 4 runs (97 to 104 atoms): 483 to 791 s each on 16 vCPUs (AMD EPYC, Intel Xeon).", "r²SCAN+rVV10 elastic constants in VASP, 6 runs (97 to 104 atoms): 592 to 1,017 s each on 16 vCPUs (AMD EPYC, Intel Xeon).", "HSE06 levels in VASP, 4 runs (97 to 104 atoms): 102 to 147 s each on 16 vCPUs (AMD EPYC, Intel Xeon).", "r²SCAN optical spectrum in VASP, 4 runs (97 to 104 atoms): 336 to 569 s each on 16 vCPUs (AMD EPYC, Intel Xeon)."]}